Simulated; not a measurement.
{"formula": "PON", "space_group": "Cc", "property": "orbital make-up of the electronic states", "method": {"name": "r²SCAN, with Löwdin's projections of the states", "program": "our DFT code", "known_error": "In our tests on 61 crystals, our DFT code and VASP agreed within 0.05 eV on a centre and 1 point on a share nine times in ten, but another choice of orbitals often changes a share by 10 to 60% of itself, and typically moves a centre by 0.1 eV, or by 0.3 for an early metal's d and 0.7 for a metal's p."}, "notes": ["Our DFT code projects the states on free atoms' orbitals, made orthogonal by Löwdin's method, and our own script averages over energy, so counts and shares are approximate.", "A shell's centre is the mean energy of the middle 80% of its filled states, over all its element's atoms, and its marks are the means around their 10% and 90% points. Its count includes its share of the bonds, so a formally empty shell has one too.", "Energies are from the valence-band top, and states are counted down to −12 eV. A shell may have gaps between its marks, so its centre is a mean and needn't be a level. Weight in a distant band can pull a mark far out, and the centre too.", "The shares of the highest filled and the lowest empty state are means over any states that are degenerate with them. Those within 0.3 eV can differ, since a flatter band nearby can outweigh that state.", "The remaining notes are on the crystal's structure and ground state.", "The gap in r²SCAN is typically 20 to 30% too narrow, by our tests."], "caution": "Some of these results are doubtful; see the notes after them.", "structure": {"cell": {"a": 13.091, "b": 4.761, "c": 8.366, "beta": 127.1}, "sites": [["P", "4a", 0, 0.0542, 0], ["P", "4a", 0.1648, 0.2301, 0.4216], ["P", "4a", 0.3358, 0.2571, 0.0776], ["O", "4a", 0.1024, 0.1751, 0.5358], ["O", "4a", 0.2148, 0.4576, 0.9992], ["O", "4a", 0.3859, 0.3584, 0.9549], ["N", "4a", 0.0589, 0.2383, 0.1901], ["N", "4a", 0.2839, 0.0443, 0.5039], ["N", "4a", 0.4456, 0.2821, 0.3043]], "relaxed_in": "r²SCAN", "starting_structure": "a calculated one from the Alexandria database"}, "values": {"filled_shells": {"P 3p": {"electrons_per_atom": 1.3, "centre_eV": -7.32, "lower_mark_eV": -10.5, "upper_mark_eV": -2.1}, "O 2p": {"electrons_per_atom": 4.8, "centre_eV": -5.14, "lower_mark_eV": -9.6, "upper_mark_eV": -2.2}, "N 2p": {"electrons_per_atom": 4.4, "centre_eV": -2.96, "lower_mark_eV": -8.5, "upper_mark_eV": -0.5}}, "shares_within_0.3_eV_of_the_valence_band_top_percent": {"N 2p": 83, "O 2p": 10, "P 3p": 3, "the rest": 5}, "shares_within_0.3_eV_of_the_conduction_band_bottom_percent": {"P 3p": 46, "O 2p": 6, "N 2p": 4, "the rest": 44}, "shares_of_the_highest_filled_state_percent": {"N 2p": 82, "O 2p": 10, "P 3p": 2, "the rest": 5}, "shares_of_the_lowest_empty_state_percent": {"P 3p": 19, "N 2p": 4, "O 2p": 3, "the rest": 74}}, "ground_state": {"method": "r²SCAN", "program": "our DFT code", "energy_above_hull_meV_per_atom": 24, "magnetic_order": "none"}, "notes_on_the_results": {"notes": ["What a shell has below the lowest energy that is counted, as in the 2s bands of N, O and F, is left out, so its count can be short. That limit may run through a band here, so the marks and centres of P 3p may depend on it.", "The rest of the states lies in shells that aren't named, such as most elements' outer s, or in no orbital, as between the atoms. At the conduction-band bottom it is so large that the named shells are a poor description.", "The remaining notes are on the crystal's structure and ground state.", "The crystal lies 24 meV per atom above another structure of this formula, one from the Materials Project in space group I2_12_12_1."]}, "run_times": {"this_property": ["Our DFT code, r²SCAN single point with density of states (18 atoms, 6×6×6 k-mesh, 14×14×14 k-mesh for the density of states): 1.8 min on 16 vCPUs (Intel Xeon)."]}}